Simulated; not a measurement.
{"material": "amorphous Sn₇₁Mg₂₉ oxide", "family": "amorphous oxide semiconductors", "design": {"base": "Sn", "second": "Mg", "second_percent": 29, "third": null, "third_percent": 0, "fourth": null, "fourth_percent": 0}, "nominal_atomic_percent": {"Mg": 10.7, "O": 63.1, "Sn": 26.2}, "method": "One cell of this glass, which learned potentials quenched from the melt and DFT then relaxed. One cell's values scatter about the glass's. Springs kept the hot anions from pairing. So fast a quench leaves more disorder than a real glass has, and the composition may really crystallise or unmix. VASP then calculated the cells in r²SCAN+rVV10 at one k-point, without spin. A cell counts as relaxed if no force is over 0.15 eV/Å. A learned potential proposes how the ions follow a strain or a field, and directions in which it slides are pinned. That can leave one cell's modulus a fifth too high. The moduli are Voigt's averages, an upper bound. Neighbours are counted within 1.32 times the cation's usual distance to its three nearest anions, and their means are over the cations. The mean bond length averages each kind of bond's median. The formation energy is from the elements' crystals and molecules, whose runs had their own cutoff and k-meshes, with no correction. The electrons' responses are plain r²SCAN's. ε∞ is from our DFT code, by perturbation theory on a 3×3×3 mesh, with the cells as VASP had relaxed them. The ions' part of κ is VASP's, with Born charges from a finite field at one k-point. The spectrum is VASP's, of independent electrons on a 3×3×3 mesh, with the empty bands raised by HSE06's shift. Tauc's line is fitted where α is 30,000 to 200,000 per cm, and no gap is given where it ends well below the cells' lowest transitions. The index is at 633 nm, from our DFT code's ε∞, with that spectrum's dispersion.", "check_against_measurements": {"summary": "Against measurements on dense films and bulk glasses of oxides and oxynitrides, this method's mean error, and its root-mean-square error in a change, were: density 1% low and 5% (45 cases); Young's modulus 18% low and 21% (29 cases); index 1% high and 3% (34 cases); dielectric constant κ 3% low and 37% (76 cases); Tauc gap 13% low and 23% (31 cases, and 1 with no value). Over amorphous materials of all sorts, they were 1% high and 2% for 50 bond lengths, and 1% high and 13% for 53 coordination numbers. No formation energy or thermal conductivity was compared. Those cases had ε∞ from VASP's finite field at one k-point, so the index and κ with our DFT code's ε∞ haven't been compared with measurements.", "properties": {"density": {"bar": "met", "least_change_taken_as_resolved": "12%"}, "Young's modulus": {"bar": "missed, with an error in a change of 21% (23% among films), against a bar of 11% and 64% for predicting no change", "least_change_taken_as_resolved": "26%"}, "refractive index": {"bar": "missed, with an error in a change of 4.1% among films, against a bar of 3.5% and 19% for predicting no change", "least_change_taken_as_resolved": "7%"}, "dielectric constant κ": {"bar": "missed, with an error in a change of 37% (45% among films), against a bar of 15% and 90% for predicting no change", "least_change_taken_as_resolved": "57%"}, "mean bond length": {"bar": "missed, with an error in a change of 2.7% among films, against a bar of 2% and 22% for predicting no change", "least_change_taken_as_resolved": "4%"}, "mean coordination number": {"bar": "missed, with an error in a change of 13% (15% among films), against a bar of 10% and 69% for predicting no change", "least_change_taken_as_resolved": "17%"}}}, "atoms_in_the_cell": {"Mg": 11, "O": 63, "Sn": 26}, "density_g_per_cm3": 5.962, "youngs_modulus_gpa": 139.961, "mean_coordination": 5.811, "mean_bond_length_angstrom": 2.073, "formation_energy_ev_per_atom": -2.026, "static_dielectric_constant": 14.671, "refractive_index": 2.05, "bulk_modulus_gpa": 126.461, "shear_modulus_gpa": 53.195, "electronic_dielectric_constant": 4.028, "hse06_gap_between_levels_at_gamma_ev": 2.716, "failures": [], "structure_from_the_learned_potential": {"cubic_cell_side_angstrom": 10.684, "positions_angstrom": {"Mg": [[6.713, 3.697, 2.896], [4.283, 5.854, 1.036], [8.672, 2.213, 0.483], [4.02, 4.489, 4.3], [7.909, 8.728, 4.979], [9.106, 9.328, 1.936], [0.608, 3.636, 3.945], [3.471, 7.033, 6.13], [8.998, 3.777, 5.669], [0.457, 4.101, 0.57], [0.644, 9.225, 3.997]], "O": [[5.949, 7.11, 1.223], [4.616, 6.484, 4.657], [10.189, 2.25, 4.981], [10.288, 2.735, 2.355], [1.169, 8.107, 2.456], [2.52, 4.957, 1.412], [7.544, 2.0, 2.055], [5.022, 9.456, 2.229], [9.364, 3.774, 10.286], [3.716, 0.212, 6.232], [2.004, 7.708, 0.125], [9.722, 4.941, 4.326], [6.951, 7.741, 9.544], [3.601, 0.973, 8.979], [10.32, 7.203, 7.488], [3.618, 7.282, 2.356], [4.28, 8.357, 7.498], [6.79, 4.887, 9.444], [0.99, 1.184, 8.324], [10.068, 4.216, 7.376], [6.404, 0.876, 6.736], [7.423, 9.332, 7.057], [8.742, 7.395, 1.381], [7.376, 4.039, 6.841], [0.874, 5.519, 9.948], [1.947, 8.057, 5.218], [4.188, 6.267, 9.791], [10.679, 10.003, 5.877], [7.36, 10.07, 1.064], [7.361, 2.008, 9.524], [7.694, 2.61, 4.582], [7.143, 6.882, 3.982], [2.585, 4.01, 8.009], [7.809, 10.456, 3.683], [9.397, 9.819, 8.567], [2.359, 2.319, 3.05], [5.237, 1.352, 3.935], [4.887, 1.368, 1.075], [4.824, 5.671, 7.002], [10.268, 9.03, 0.228], [8.973, 1.812, 7.45], [2.072, 5.002, 4.284], [10.132, 0.996, 0.229], [4.535, 3.529, 10.361], [5.812, 8.944, 4.926], [6.108, 10.441, 9.22], [9.51, 8.151, 3.865], [1.793, 1.84, 5.849], [2.187, 6.767, 7.63], [7.869, 6.902, 6.516], [4.087, 9.084, 10.524], [1.65, 9.224, 8.541], [4.008, 2.834, 5.569], [10.366, 0.055, 2.894], [5.127, 2.865, 7.897], [4.809, 4.2, 2.396], [0.046, 5.755, 1.851], [9.132, 6.495, 9.632], [2.44, 10.313, 3.307], [1.882, 10.564, 0.597], [5.984, 4.321, 4.686], [7.817, 4.993, 1.899], [1.766, 2.59, 0.485]], "Sn": [[0.036, 1.19, 6.599], [0.891, 1.242, 1.726], [0.017, 7.117, 0.241], [3.161, 7.892, 9.157], [5.342, 9.804, 6.666], [5.271, 1.657, 9.749], [9.0, 6.303, 3.108], [6.377, 5.916, 5.778], [3.271, 1.099, 4.452], [3.48, 3.082, 1.392], [4.703, 4.697, 8.705], [7.805, 0.361, 8.204], [0.918, 5.251, 8.039], [6.049, 2.618, 5.824], [7.544, 6.131, 0.232], [2.814, 9.088, 1.584], [3.042, 2.061, 7.446], [8.493, 7.847, 8.183], [5.406, 7.743, 3.3], [8.971, 1.464, 3.535], [0.957, 8.479, 6.828], [0.446, 10.43, 9.723], [6.233, 0.444, 2.46], [6.033, 8.981, 0.098], [1.841, 6.263, 2.804], [8.368, 3.744, 8.605]]}}, "structure_relaxed_by_dft": {"cubic_cell_side_angstrom": 10.67, "positions_angstrom": {"Mg": [[6.699, 3.695, 2.887], [4.256, 5.852, 1.035], [8.657, 2.223, 0.481], [4.011, 4.482, 4.298], [7.902, 8.727, 4.962], [9.108, 9.313, 1.921], [0.617, 3.629, 3.943], [3.471, 7.015, 6.116], [8.986, 3.765, 5.663], [0.462, 4.104, 0.579], [0.637, 9.222, 3.982]], "O": [[5.935, 7.093, 1.232], [4.606, 6.468, 4.64], [10.177, 2.248, 4.969], [10.274, 2.74, 2.346], [1.153, 8.11, 2.441], [2.501, 4.952, 1.439], [7.528, 1.996, 2.05], [5.017, 9.444, 2.236], [9.357, 3.781, 10.274], [3.711, 0.206, 6.231], [1.997, 7.703, 0.116], [9.719, 4.935, 4.328], [6.945, 7.735, 9.535], [3.581, 0.977, 8.994], [10.305, 7.194, 7.477], [3.605, 7.282, 2.358], [4.274, 8.342, 7.483], [6.781, 4.886, 9.424], [0.988, 1.192, 8.31], [10.061, 4.196, 7.365], [6.398, 0.872, 6.726], [7.42, 9.321, 7.045], [8.725, 7.387, 1.376], [7.364, 4.034, 6.828], [0.876, 5.509, 9.931], [1.943, 8.027, 5.183], [4.178, 6.261, 9.776], [10.669, 9.987, 5.857], [7.354, 10.047, 1.072], [7.356, 2.015, 9.516], [7.686, 2.601, 4.58], [7.142, 6.872, 3.973], [2.584, 3.997, 8.001], [7.802, 10.446, 3.689], [9.383, 9.814, 8.556], [2.349, 2.319, 3.05], [5.226, 1.345, 3.936], [4.88, 1.361, 1.08], [4.818, 5.659, 6.985], [10.248, 9.015, 0.207], [8.956, 1.805, 7.429], [2.065, 4.999, 4.308], [10.118, 1.002, 0.223], [4.537, 3.536, 10.356], [5.803, 8.925, 4.913], [6.096, 10.427, 9.215], [9.502, 8.147, 3.858], [1.787, 1.833, 5.841], [2.187, 6.752, 7.61], [7.85, 6.887, 6.526], [4.08, 9.069, 10.514], [1.649, 9.216, 8.513], [4.001, 2.832, 5.564], [10.354, 0.059, 2.882], [5.125, 2.85, 7.892], [4.8, 4.2, 2.393], [0.045, 5.755, 1.857], [9.121, 6.475, 9.614], [2.44, 10.3, 3.306], [1.876, 10.548, 0.596], [5.975, 4.313, 4.67], [7.813, 4.976, 1.896], [1.768, 2.59, 0.476]], "Sn": [[0.03, 1.185, 6.584], [0.894, 1.246, 1.719], [0.019, 7.104, 0.241], [3.153, 7.883, 9.14], [5.342, 9.783, 6.653], [5.265, 1.656, 9.741], [8.993, 6.294, 3.105], [6.374, 5.9, 5.766], [3.263, 1.101, 4.452], [3.474, 3.08, 1.388], [4.696, 4.69, 8.689], [7.79, 0.366, 8.199], [0.925, 5.234, 8.024], [6.039, 2.611, 5.815], [7.533, 6.115, 0.234], [2.812, 9.08, 1.583], [3.031, 2.045, 7.446], [8.485, 7.84, 8.178], [5.401, 7.721, 3.289], [8.962, 1.469, 3.519], [0.957, 8.458, 6.802], [0.451, 10.42, 9.705], [6.225, 0.44, 2.465], [6.023, 8.965, 0.104], [1.833, 6.273, 2.833], [8.358, 3.751, 8.593]]}}, "run_times": ["r²SCAN response to a field in our DFT code, 4 runs (98 to 100 atoms): 24 to 29 s each on one H100."]}